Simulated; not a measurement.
{"formula": "NaBr", "space_group": "Fm-3m", "property": "the optical frequencies, with the atoms that move in each", "method": {"name": "lattice dynamics at Γ, starting from the crystal as relaxed in PBE0", "program": "our DFT code", "run_in": "PBE0", "as_run": ["Our DFT code calculated the vibrations at Γ by perturbation theory in PBE0, for the relaxed crystal."], "in_general": "The harmonic frequencies at the zone centre of the primitive cell are calculated in the ground state's own method and magnetic order, for a metal or an insulator. They leave out the longitudinal shift, anharmonicity and the rest of the zone, so they can't show that a crystal is stable. Against 15 or more crystals' measurements, r²SCAN's and HSE06's highest frequency was typically 2 or 3% off, more if soft. Our DFT code gives the force constants, or VASP the forces on displaced atoms, from which our own scripts take them. The scripts impose the crystal's symmetry and the acoustic sum rule, and find the modes."}, "notes": ["Our DFT code calculated the vibrations at Γ by perturbation theory in PBE0, for the relaxed crystal."], "structure": {"cell": {"a": 5.989}, "sites": [["Na", "4a", 0, 0, 0], ["Br", "4b", 0.5, 0.5, 0.5]], "relaxed_in": "PBE0", "starting_structure": "a measured one from the Crystallography Open Database"}, "values": {"lowest_optical_vibration_at_Γ_in_cm⁻¹": 128, "highest_vibration_at_Γ_without_the_longitudinal_shift_in_cm⁻¹": 128}, "notes_on_the_results": {"notes": ["Optical vibrations at Γ in cm⁻¹: 128 (×3). Its kinetic energy is 78% Na and 22% Br. In a polar crystal these are the transverse frequencies.", "Each element's frequency in cm⁻¹, if one of its atoms moved in every primitive cell, all in step, with the other atoms held, as a root mean square over sites and directions: Na 112 and Br 60. The root mean square of all the frequencies at Γ, with the three acoustic ones as zero, is 90 cm⁻¹."]}, "run_times": {"this_calculation": ["Our DFT code, PBE0 DFPT Γ-point phonons with their ground state (2 atoms, 6×6×6 k-mesh): 13 s on 16 vCPUs (Intel Xeon)."]}}